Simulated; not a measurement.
{"formula": "CsCrSnSe4", "space_group": "Pm", "property": "Mössbauer parameters", "of": {"nucleus": "119Sn"}, "method": {"name": "r²SCAN+rVV10", "program": "dft", "known_error": "In our tests its isomer shifts missed 27 measured ones by 0.12 mm/s on average, and its splittings were typically a quarter off, and too large for tin(II)."}, "notes": ["The parameters are for atoms at rest. Velocities are for the γ ray of 23.87 keV. The splitting has the sign of eQVzz, for the excited level's tabulated quadrupole moment Q of −132 mb (Stone, IAEA, INDC(NDS)-0833, 2021).", "The hyperfine field rests on the calculated magnetic order, leaves out its orbital and dipolar parts, and isn't given as a value. At Sb in Pd₂MnSb it was 15% too large (Phys. Rev. C 13, OSTI 7362589).", "The isomer shift is against CaSnO₃ or SnO₂, from the density at the nucleus by a straight line that is fitted to the measured shifts of 27 sites. How well it ranks similar crystals hasn't been tested.", "Spin–orbit coupling is left out, which can move the gradients at and beside Sn. In our tests it moved some heavy elements' by next to nothing, and Bi's in Bi₂Se₃ by over half.", "The gradients are those of the magnetic state, whose order, uneven filling of the orbitals or slight distortion can give a site a gradient or an asymmetry that the structure's symmetry forbids.", "The remaining notes are on the crystal's structure and ground state.", "Without a U, the gap in r²SCAN+rVV10 of a compound with moments on an open d shell can be several times too narrow.", "r²SCAN+rVV10 can choose the wrong magnetic order, or give one to a crystal that really has none."], "values": {"sites": {"Sn": {"isomer_shift_mm_per_s": 1.44, "quadrupole_splitting_mm_per_s": 0.21, "Vzz_1e21_V_per_m2": -2.49, "asymmetry": 0.02, "Vzz_axis": "towards a neighbouring Se", "contact_hyperfine_field_T": null}}}, "structure": {"cell": {"a": 6.485, "b": 3.845, "c": 8.824, "beta": 105.09}, "sites": [["Cs", "1a", 0, 0, 0], ["Cr", "1a", 0.1329, 0, 0.5044], ["Sn", "1b", 0.6348, 0.5, 0.5051], ["Se", "1a", 0.5135, 0, 0.6816], ["Se", "1a", 0.7506, 0, 0.3272], ["Se", "1b", 0.0431, 0.5, 0.6699], ["Se", "1b", 0.2276, 0.5, 0.3403]], "relaxed_in": "r²SCAN+rVV10", "starting_structure": "a calculated one, made by putting other elements into a structure from the Materials Project or the Crystallography Open Database and relaxing it with the learned potential PET-OMat"}, "ground_state": {"method": "r²SCAN+rVV10", "program": "dft", "energy_above_hull_meV_per_atom": 0, "magnetic_order": "antiferromagnetic"}, "notes_on_the_results": {"notes": ["At Sn the calculation gives a contact hyperfine field of size 0.7 T.", "By Löwdin's projections, Sn's valence shell holds 1.26 s and 2.06 p electrons, of which the p orbital along the axis of Vzz holds 0.69 electrons, and the two across it 0.68 each on average. These counts move charge from anions to cations, so they compare only between sites with like neighbours, and to about 0.03 electron. In our tests an imbalance of under 0.2 electron followed the gradient poorly. In a few test crystals an s electron was worth about +3.6 mm/s of shift, and a p electron −0.4."]}, "run_times": {"this_property": ["r²SCAN+rVV10 single point with electric field gradients (14 atoms, 84 k-points, spin-polarised): 61 s on 16 vCPUs (Intel Xeon).", "r²SCAN+rVV10 single point (14 atoms, 84 k-points, spin-polarised): 55 s on 16 vCPUs (Intel Xeon).", "Together these used 31 vCPU-minutes."]}}